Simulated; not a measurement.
{"formula": "InBr", "space_group": "Cmcm", "property": "relaxed structure and ground state", "method": {"name": "optB88-vdW", "program": "VASP 6.6.1", "in_general": "The crystal is relaxed with density functional theory in VASP, a plane-wave PAW code, using optB88-vdW, a nonlocal van der Waals functional, with spin. DFT starts from a learned potential's guess (PET-MAD or PET-OMat) where that lies near the starting structure, and from the starting structure too where the guess goes far. A few collinear magnetic orders are tried wherever a moment survives, and the relaxation keeps the starting symmetry unless such an order lowers it. All this is at 0 K, for perfectly ordered crystals, without zero-point energy, spin–orbit coupling or a Hubbard U. VASP gives the energies, forces and stresses, and our own optimiser moves the atoms and the cell, with the stress corrected for the finite cutoff."}, "structure": {"cell": {"a": 4.525, "b": 12.437, "c": 4.661}, "sites": [["In", "4c", 0, 0.1079, 0.25], ["Br", "4c", 0, 0.3528, 0.25]], "relaxed_in": "optB88-vdW", "starting_structure": "a measured one from the Crystallography Open Database", "before_relaxation": {"space_group": "Cmcm", "cell": {"a": 4.46, "b": 12.39, "c": 4.73}, "sites": [["In", "4c", 0, 0.114, 0.25], ["Br", "4c", 0, 0.34, 0.25]]}}, "values": {"volume_Å3_per_atom": 32.79, "density_g_per_cm3": 4.93, "formation_energy_eV_per_atom": -0.753, "band_gap_eV": 1.26, "least_direct_gap_eV": 1.38, "magnetic_order": "none"}, "measured": ["Measured at an unlisted temperature: a = 4.460 Å, b = 12.390 Å and c = 4.730 Å (Wyckoff, Crystal Structures, volume 1, 1963; COD 9008982). The relaxed volume is 0.4% larger. In the measured cell, the relaxed fractional coordinates put every atom within 0.16 Å of its measured place."], "notes_on_the_results": {"notes": ["Relaxed InBr: space group Cmcm, 4 atoms in the primitive cell, 32.79 Å³ per atom, 4.93 g/cm³", "Neighbours: In has 5 Br (1 at 3.05 and 4 at 3.28 Å) and 2 In at 3.55 Å [2 more Br at 3.90 Å]. Br has 5 In (1 at 3.05 and 4 at 3.28 Å).", "The strongest bonds, judged by their lengths, form layers, and the shortest contact between those is In–In at 3.55 Å.", "Formation energy: −0.753 eV per atom, from tetragonal In (space group I4/mmm) and solid Br₂ (space group Cmce).", "Magnetism: no moments survive from a start with parallel spins.", "Band gap (optB88-vdW): 1.26 eV, indirect, from a point near k = (0.54, 0, 0) to a point near k = (0, 1, 0.35). The least direct gap is 1.38 eV, at a point near k = (0, 1, 0.35). Here k is in the reciprocal axes of the conventional cell."]}, "run_times": {"this_calculation": ["VASP, optB88-vdW single point (4 atoms, 36 k-points, spin-polarised, light settings): 25 s on 16 vCPUs (AMD EPYC).", "The learned potential PET-OMat, finite-difference Hessian to precondition DFT's relaxation, 2 runs (4 atoms): 8 s each on 4 vCPUs (Intel Xeon).", "VASP, optB88-vdW relaxation, 2 runs (4 atoms): 1.7 min (36 k-points, 5 steps) and 2.5 min (160 k-points, 4 steps) on 16 vCPUs (AMD EPYC).", "VASP, optB88-vdW single point with band energies (4 atoms, 72 k-points, bands at 145 k-points): 59 s on 16 vCPUs (Intel Xeon).", "Together these used 90 vCPU-minutes."]}}